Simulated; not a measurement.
{"formula": "PbC12N4H10Cl2", "space_group": "P-1", "property": "infrared spectrum", "method": {"name": "r²SCAN+rVV10, from the harmonic vibrations at Γ and the Born charges, with the response to a field in r²SCAN", "program": "dft", "known_error": "In our tests of r²SCAN on 200 measured infrared and Raman lines of 41 crystals, half of the frequencies were within 1.6% and nine in ten within 7%, soft ones worst, but no intensity was compared with a measurement."}, "notes": ["By symmetry, the optical modes are 42Ag, seen in Raman spectra alone; and 42Au, seen in infrared spectra alone.", "Only a few kinds of bond are examined in naming a mode's motion, so it may also stretch others.", "The lines are at their harmonic, transverse frequencies. Stability away from Γ wasn't calculated. Intensities are areas, averaged over directions and for a mole of the formula as it's written. A relative one has the largest as 100, and is null where symmetry forbids the line. Only the main shares of the kinetic energy are given.", "Harmonic stretches of bonds to H lie several per cent above the real ones.", "The values leave out spin–orbit coupling.", "The remaining notes are on the crystal's structure and ground state.", "Without spin–orbit coupling, the gap in r²SCAN+rVV10 of a halide of Tl or Pb is typically about 10% too narrow."], "caution": "Some of these results are doubtful; see the notes after them.", "values": {"infrared_active_lines": 42, "strongest_line_cm-1": 1629, "its_intensity_km_per_mol": 507, "total_intensity_km_per_mol": 2804, "highest_polar_longitudinal_frequency_cm-1": 3191, "lines": [{"frequency_cm-1": 31, "symmetry": "Au", "relative_intensity": 1, "raman_active": false, "kinetic_energy": "C 35%, Cl 24%, Pb 24%"}, {"frequency_cm-1": 48, "symmetry": "Au", "relative_intensity": 0, "raman_active": false, "kinetic_energy": "C 34%, Cl 29%, Pb 20%"}, {"frequency_cm-1": 50, "symmetry": "Ag", "relative_intensity": null, "raman_active": true, "kinetic_energy": "C 51%, Cl 29%, N 16%", "motion": "turns C₁₂H₁₀N₄ groups"}, {"frequency_cm-1": 56, "symmetry": "Ag", "relative_intensity": null, "raman_active": true, "kinetic_energy": "C 49%, Cl 28%, N 18%", "motion": "turns C₁₂H₁₀N₄ groups"}, {"frequency_cm-1": 57, "symmetry": "Au", "relative_intensity": 5, "raman_active": false, "kinetic_energy": "C 36%, N 31%, Cl 18%", "motion": "bends C₁₂H₁₀N₄ groups"}, {"frequency_cm-1": 70, "symmetry": "Au", "relative_intensity": 5, "raman_active": false, "kinetic_energy": "N 41%, C 29%, Pb 15%", "motion": "bends C₁₂H₁₀N₄ groups"}, {"frequency_cm-1": 89, "symmetry": "Ag", "relative_intensity": null, "raman_active": true, "kinetic_energy": "C 44%, Cl 40%", "motion": "turns C₁₂H₁₀N₄ groups"}, {"frequency_cm-1": 91, "symmetry": "Au", "relative_intensity": 5, "raman_active": false, "kinetic_energy": "C 44%, Cl 22%, N 18%", "motion": "bends C₁₂H₁₀N₄ groups"}, {"frequency_cm-1": 96, "symmetry": "Au", "relative_intensity": 3, "raman_active": false, "kinetic_energy": "C 52%, N 16%", "motion": "bends C₁₂H₁₀N₄ groups"}, {"frequency_cm-1": 100, "symmetry": "Au", "relative_intensity": 40, "raman_active": false, "kinetic_energy": "Cl 40%, Pb 36%"}, {"frequency_cm-1": 107, "symmetry": "Au", "relative_intensity": 23, "raman_active": false, "kinetic_energy": "C 33%, Pb 28%, Cl 26%"}, {"frequency_cm-1": 118, "symmetry": "Ag", "relative_intensity": null, "raman_active": true, "kinetic_energy": "C 77%, H 18%", "motion": "turns C₁₂H₁₀N₄ groups"}, {"frequency_cm-1": 130, "symmetry": "Ag", "relative_intensity": null, "raman_active": true, "kinetic_energy": "C 59%, N 25%", "motion": "bends C₁₂H₁₀N₄ groups"}, {"frequency_cm-1": 157, "symmetry": "Ag", "relative_intensity": null, "raman_active": true, "kinetic_energy": "Cl 69%, C 23%"}, {"frequency_cm-1": 161, "symmetry": "Ag", "relative_intensity": null, "raman_active": true, "kinetic_energy": "C 49%, Cl 29%", "motion": "bends C₁₂H₁₀N₄ groups"}, {"frequency_cm-1": 165, "symmetry": "Au", "relative_intensity": 15, "raman_active": false, "kinetic_energy": "N 49%, C 40%", "motion": "bends C₁₂H₁₀N₄ groups"}, {"frequency_cm-1": 183, "symmetry": "Au", "relative_intensity": 33, "raman_active": false, "kinetic_energy": "Cl 73%, Pb 24%"}, {"frequency_cm-1": 201, "symmetry": "Ag", "relative_intensity": null, "raman_active": true, "kinetic_energy": "Cl 93%"}, {"frequency_cm-1": 266, "symmetry": "Ag", "relative_intensity": null, "raman_active": true, "kinetic_energy": "C 49%, N 31%, H 19%", "motion": "bends C₁₂H₁₀N₄ groups"}, {"frequency_cm-1": 274, "symmetry": "Ag", "relative_intensity": null, "raman_active": true, "kinetic_energy": "C 55%, N 27%, H 16%", "motion": "bends C₁₂H₁₀N₄ groups"}, {"frequency_cm-1": 291, "symmetry": "Au", "relative_intensity": 3, "raman_active": false, "kinetic_energy": "C 52%, N 32%, H 16%", "motion": "bends C₁₂H₁₀N₄ groups"}, {"frequency_cm-1": 328, "symmetry": "Au", "relative_intensity": 4, "raman_active": false, "kinetic_energy": "C 51%, N 33%, H 16%", "motion": "bends C₁₂H₁₀N₄ groups"}, {"frequency_cm-1": 361, "symmetry": "Ag", "relative_intensity": null, "raman_active": true, "kinetic_energy": "N 54%, C 40%", "motion": "bends C₁₂H₁₀N₄ groups"}, {"frequency_cm-1": 383, "symmetry": "Ag", "relative_intensity": null, "raman_active": true, "kinetic_energy": "C 68%, H 32%", "motion": "bends C₁₂H₁₀N₄ groups"}, {"frequency_cm-1": 391, "symmetry": "Au", "relative_intensity": 0, "raman_active": false, "kinetic_energy": "C 68%, H 31%", "motion": "bends C₁₂H₁₀N₄ groups"}, {"frequency_cm-1": 461, "symmetry": "Au", "relative_intensity": 18, "raman_active": false, "kinetic_energy": "C 47%, N 46%", "motion": "bends C₁₂H₁₀N₄ groups"}, {"frequency_cm-1": 526, "symmetry": "Au", "relative_intensity": 22, "raman_active": false, "kinetic_energy": "C 56%, H 27%, N 16%", "motion": "bends C₁₂H₁₀N₄ groups"}, {"frequency_cm-1": 532, "symmetry": "Ag", "relative_intensity": null, "raman_active": true, "kinetic_energy": "C 57%, N 33%", "motion": "bends C₁₂H₁₀N₄ groups"}, {"frequency_cm-1": 563, "symmetry": "Ag", "relative_intensity": null, "raman_active": true, "kinetic_energy": "C 53%, N 25%, H 22%", "motion": "bends C₁₂H₁₀N₄ groups"}, {"frequency_cm-1": 649, "symmetry": "Ag", "relative_intensity": null, "raman_active": true, "kinetic_energy": "C 65%, N 26%", "motion": "bends C₁₂H₁₀N₄ groups"}, {"frequency_cm-1": 675, "symmetry": "Ag", "relative_intensity": null, "raman_active": true, "kinetic_energy": "C 88%", "motion": "bends C₁₂H₁₀N₄ groups"}, {"frequency_cm-1": 677, "symmetry": "Au", "relative_intensity": 2, "raman_active": false, "kinetic_energy": "C 87%", "motion": "bends C₁₂H₁₀N₄ groups"}, {"frequency_cm-1": 695, "symmetry": "Au", "relative_intensity": 36, "raman_active": false, "kinetic_energy": "C 61%, N 32%", "motion": "bends C₁₂H₁₀N₄ groups"}, {"frequency_cm-1": 757, "symmetry": "Au", "relative_intensity": 0, "raman_active": false, "kinetic_energy": "C 63%, H 19%, N 18%", "motion": "bends C₁₂H₁₀N₄ groups"}, {"frequency_cm-1": 760, "symmetry": "Ag", "relative_intensity": null, "raman_active": true, "kinetic_energy": "C 61%, H 21%, N 19%", "motion": "bends C₁₂H₁₀N₄ groups"}, {"frequency_cm-1": 839, "symmetry": "Au", "relative_intensity": 23, "raman_active": false, "kinetic_energy": "H 73%, C 26%", "motion": "bends C₁₂H₁₀N₄ groups"}, {"frequency_cm-1": 849, "symmetry": "Ag", "relative_intensity": null, "raman_active": true, "kinetic_energy": "H 69%, C 29%", "motion": "bends C₁₂H₁₀N₄ groups"}, {"frequency_cm-1": 887, "symmetry": "Au", "relative_intensity": 4, "raman_active": false, "kinetic_energy": "C 73%, H 18%"}, {"frequency_cm-1": 902, "symmetry": "Au", "relative_intensity": 2, "raman_active": false, "kinetic_energy": "H 78%, C 22%", "motion": "bends C₁₂H₁₀N₄ groups"}, {"frequency_cm-1": 907, "symmetry": "Ag", "relative_intensity": null, "raman_active": true, "kinetic_energy": "H 62%, C 36%", "motion": "bends C₁₂H₁₀N₄ groups"}, {"frequency_cm-1": 911, "symmetry": "Ag", "relative_intensity": null, "raman_active": true, "kinetic_energy": "C 56%, H 37%", "motion": "bends C₁₂H₁₀N₄ groups"}, {"frequency_cm-1": 982, "symmetry": "Au", "relative_intensity": 10, "raman_active": false, "kinetic_energy": "H 69%, C 29%", "motion": "bends C₁₂H₁₀N₄ groups"}, {"frequency_cm-1": 991, "symmetry": "Ag", "relative_intensity": null, "raman_active": true, "kinetic_energy": "H 75%, C 23%", "motion": "bends C₁₂H₁₀N₄ groups"}, {"frequency_cm-1": 999, "symmetry": "Au", "relative_intensity": 5, "raman_active": false, "kinetic_energy": "H 68%, C 31%", "motion": "bends C₁₂H₁₀N₄ groups"}, {"frequency_cm-1": 1006, "symmetry": "Ag", "relative_intensity": null, "raman_active": true, "kinetic_energy": "H 65%, C 30%", "motion": "bends C₁₂H₁₀N₄ groups"}, {"frequency_cm-1": 1011, "symmetry": "Ag", "relative_intensity": null, "raman_active": true, "kinetic_energy": "H 66%, C 29%", "motion": "bends C₁₂H₁₀N₄ groups"}, {"frequency_cm-1": 1015, "symmetry": "Au", "relative_intensity": 16, "raman_active": false, "kinetic_energy": "H 45%, C 38%, N 17%", "motion": "bends C₁₂H₁₀N₄ groups"}, {"frequency_cm-1": 1020, "symmetry": "Ag", "relative_intensity": null, "raman_active": true, "kinetic_energy": "C 51%, N 42%"}, {"frequency_cm-1": 1020, "symmetry": "Au", "relative_intensity": 21, "raman_active": false, "kinetic_energy": "C 42%, H 33%, N 25%", "motion": "bends C₁₂H₁₀N₄ groups"}, {"frequency_cm-1": 1043, "symmetry": "Ag", "relative_intensity": null, "raman_active": true, "kinetic_energy": "N 81%", "motion": "stretches N–N"}, {"frequency_cm-1": 1077, "symmetry": "Au", "relative_intensity": 11, "raman_active": false, "kinetic_energy": "H 53%, C 44%", "motion": "bends C₁₂H₁₀N₄ groups"}, {"frequency_cm-1": 1086, "symmetry": "Ag", "relative_intensity": null, "raman_active": true, "kinetic_energy": "H 49%, C 47%", "motion": "bends C₁₂H₁₀N₄ groups"}, {"frequency_cm-1": 1115, "symmetry": "Au", "relative_intensity": 3, "raman_active": false, "kinetic_energy": "H 58%, C 36%", "motion": "bends C₁₂H₁₀N₄ groups"}, {"frequency_cm-1": 1116, "symmetry": "Ag", "relative_intensity": null, "raman_active": true, "kinetic_energy": "H 61%, C 30%", "motion": "bends C₁₂H₁₀N₄ groups"}, {"frequency_cm-1": 1225, "symmetry": "Au", "relative_intensity": 13, "raman_active": false, "kinetic_energy": "H 63%, C 37%", "motion": "bends C₁₂H₁₀N₄ groups"}, {"frequency_cm-1": 1233, "symmetry": "Ag", "relative_intensity": null, "raman_active": true, "kinetic_energy": "H 63%, C 35%", "motion": "bends C₁₂H₁₀N₄ groups"}, {"frequency_cm-1": 1249, "symmetry": "Au", "relative_intensity": 10, "raman_active": false, "kinetic_energy": "H 52%, C 47%", "motion": "bends C₁₂H₁₀N₄ groups"}, {"frequency_cm-1": 1259, "symmetry": "Ag", "relative_intensity": null, "raman_active": true, "kinetic_energy": "H 55%, C 40%", "motion": "bends C₁₂H₁₀N₄ groups"}, {"frequency_cm-1": 1310, "symmetry": "Au", "relative_intensity": 7, "raman_active": false, "kinetic_energy": "C 66%, N 23%"}, {"frequency_cm-1": 1315, "symmetry": "Ag", "relative_intensity": null, "raman_active": true, "kinetic_energy": "C 69%, N 27%", "motion": "stretches C–N antisymmetrically"}, {"frequency_cm-1": 1333, "symmetry": "Au", "relative_intensity": 17, "raman_active": false, "kinetic_energy": "H 47%, C 32%, N 20%"}, {"frequency_cm-1": 1353, "symmetry": "Ag", "relative_intensity": null, "raman_active": true, "kinetic_energy": "H 63%, C 32%", "motion": "bends C₁₂H₁₀N₄ groups"}, {"frequency_cm-1": 1361, "symmetry": "Au", "relative_intensity": 4, "raman_active": false, "kinetic_energy": "H 72%, C 22%", "motion": "bends C₁₂H₁₀N₄ groups"}, {"frequency_cm-1": 1395, "symmetry": "Ag", "relative_intensity": null, "raman_active": true, "kinetic_energy": "H 53%, C 29%, N 19%", "motion": "bends C₁₂H₁₀N₄ groups"}, {"frequency_cm-1": 1449, "symmetry": "Au", "relative_intensity": 17, "raman_active": false, "kinetic_energy": "H 45%, C 45%"}, {"frequency_cm-1": 1451, "symmetry": "Ag", "relative_intensity": null, "raman_active": true, "kinetic_energy": "H 46%, C 44%"}, {"frequency_cm-1": 1523, "symmetry": "Au", "relative_intensity": 0, "raman_active": false, "kinetic_energy": "C 51%, H 44%"}, {"frequency_cm-1": 1526, "symmetry": "Ag", "relative_intensity": null, "raman_active": true, "kinetic_energy": "C 55%, H 40%"}, {"frequency_cm-1": 1549, "symmetry": "Ag", "relative_intensity": null, "raman_active": true, "kinetic_energy": "C 60%, N 32%", "motion": "stretches C–N"}, {"frequency_cm-1": 1575, "symmetry": "Au", "relative_intensity": 14, "raman_active": false, "kinetic_energy": "C 78%, N 16%", "motion": "stretches C–C"}, {"frequency_cm-1": 1598, "symmetry": "Ag", "relative_intensity": null, "raman_active": true, "kinetic_energy": "C 76%, N 16%"}, {"frequency_cm-1": 1629, "symmetry": "Au", "relative_intensity": 100, "raman_active": false, "kinetic_energy": "C 85%", "motion": "stretches C–C antisymmetrically"}, {"frequency_cm-1": 1640, "symmetry": "Ag", "relative_intensity": null, "raman_active": true, "kinetic_energy": "C 82%", "motion": "stretches C–C antisymmetrically"}, {"frequency_cm-1": 1665, "symmetry": "Au", "relative_intensity": 20, "raman_active": false, "kinetic_energy": "C 65%, N 29%", "motion": "stretches C–N"}, {"frequency_cm-1": 3093, "symmetry": "Au", "relative_intensity": 4, "raman_active": false, "kinetic_energy": "H 92%", "motion": "stretches C–H"}, {"frequency_cm-1": 3097, "symmetry": "Ag", "relative_intensity": null, "raman_active": true, "kinetic_energy": "H 92%", "motion": "stretches C–H"}, {"frequency_cm-1": 3130, "symmetry": "Ag", "relative_intensity": null, "raman_active": true, "kinetic_energy": "H 92%", "motion": "stretches C–H"}, {"frequency_cm-1": 3131, "symmetry": "Au", "relative_intensity": 8, "raman_active": false, "kinetic_energy": "H 92%", "motion": "stretches C–H"}, {"frequency_cm-1": 3137, "symmetry": "Au", "relative_intensity": 5, "raman_active": false, "kinetic_energy": "H 92%", "motion": "stretches C–H"}, {"frequency_cm-1": 3137, "symmetry": "Ag", "relative_intensity": null, "raman_active": true, "kinetic_energy": "H 92%", "motion": "stretches C–H"}, {"frequency_cm-1": 3160, "symmetry": "Au", "relative_intensity": 22, "raman_active": false, "kinetic_energy": "H 91%", "motion": "stretches C–H"}, {"frequency_cm-1": 3162, "symmetry": "Ag", "relative_intensity": null, "raman_active": true, "kinetic_energy": "H 91%", "motion": "stretches C–H"}, {"frequency_cm-1": 3191, "symmetry": "Ag", "relative_intensity": null, "raman_active": true, "kinetic_energy": "H 92%", "motion": "stretches C–H"}, {"frequency_cm-1": 3191, "symmetry": "Au", "relative_intensity": 0, "raman_active": false, "kinetic_energy": "H 92%", "motion": "stretches C–H"}]}, "structure": {"cell": {"a": 4.014, "b": 8.847, "c": 10.913, "alpha": 110.56, "beta": 94.69, "gamma": 90.06}, "sites": [["Pb", "1a", 0, 0, 0], ["C", "2i", 0.0352, 0.4098, 0.803], ["C", "2i", 0.0889, 0.3062, 0.8722], ["C", "2i", 0.1731, 0.6421, 0.3138], ["C", "2i", 0.243, 0.5303, 0.383], ["C", "2i", 0.2426, 0.8948, 0.2823], ["C", "2i", 0.312, 0.7992, 0.3574], ["N", "2i", 0.0476, 0.8429, 0.1688], ["N", "2i", 0.4836, 0.5612, 0.4743], ["H", "2i", 0.0927, 0.4183, 0.3524], ["H", "2i", 0.1519, 0.5298, 0.8387], ["H", "2i", 0.2478, 0.3424, 0.964], ["H", "2i", 0.3485, 0.0167, 0.3112], ["H", "2i", 0.475, 0.8431, 0.4476], ["Cl", "2i", 0.4677, 0.7859, 0.8453]], "relaxed_in": "r²SCAN+rVV10", "starting_structure": "a measured one from the Crystallography Open Database"}, "ground_state": {"method": "r²SCAN+rVV10", "program": "dft", "energy_above_hull_meV_per_atom": 258, "magnetic_order": "none"}, "notes_on_the_results": {"notes": ["The Born charges, as means over directions and each element's atoms, are 3.36 for Pb, 0.11 for C, −0.71 for N, 0.11 for H and −1.50 for Cl. A line's dipole needn't follow from the mean Born charges, since their principal values run from 2.34 to 4.16 for Pb, from −0.91 to 0.78 for C, from −2.14 to −0.23 for N and from −2.14 to −0.75 for Cl.", "The lowest vibration at Γ, at 31 cm⁻¹, is too near zero to tell whether the crystal would distort."]}, "run_times": {"this_property": ["r²SCAN+rVV10 finite-difference Γ-point phonons with their ground state (29 atoms, 48 k-points): 17 min on 16 vCPUs (Intel Xeon).", "r²SCAN DFPT permittivity and Born charges with their ground state (29 atoms, 48 k-points, further k-points of its own for the field's response): 28 s on 16 vCPUs (Intel Xeon).", "Together these used 4.6 vCPU-hours."]}}